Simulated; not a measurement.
{"formula": "C10H10ClN3O2S", "space_group": "P-1", "property": "band gap", "method": {"name": "HSE06, without phonons or spin–orbit coupling, but for the values that name the coupling", "program": "dft", "known_error": ""}, "notes": ["Coordinates of k are in the reciprocal axes of the conventional cell."], "structure": {"cell": {"a": 4.941, "b": 9.318, "c": 12.421, "alpha": 80.92, "beta": 80.25, "gamma": 81.87}, "sites": [["C", "2i", 0.0011, 0.0604, 0.1605], ["C", "2i", 0.0515, 0.8679, 0.7473], ["C", "2i", 0.1174, 0.0942, 0.3354], ["C", "2i", 0.2255, 0.2871, 0.724], ["C", "2i", 0.2259, 0.9509, 0.1535], ["C", "2i", 0.3394, 0.9837, 0.3326], ["C", "2i", 0.373, 0.3825, 0.628], ["C", "2i", 0.4232, 0.3312, 0.0829], ["C", "2i", 0.3873, 0.9137, 0.2402], ["C", "2i", 0.4608, 0.2194, 0.8935], ["H", "2i", 0.0752, 0.3528, 0.7767], ["H", "2i", 0.1234, 0.9115, 0.9056], ["H", "2i", 0.1124, 0.2171, 0.6894], ["H", "2i", 0.2205, 0.7811, 0.7374], ["H", "2i", 0.2228, 0.4565, 0.5849], ["H", "2i", 0.3117, 0.4137, 0.1323], ["H", "2i", 0.4164, 0.2227, 0.1299], ["H", "2i", 0.3641, 0.6459, 0.944], ["H", "2i", 0.4626, 0.958, 0.3987], ["H", "2i", 0.5106, 0.3186, 0.5705], ["O", "2i", 0.1302, 0.7263, 0.5674], ["O", "2i", 0.202, 0.135, 0.5042], ["N", "2i", 0.0593, 0.1727, 0.4297], ["N", "2i", 0.3256, 0.8662, 0.0714], ["N", "2i", 0.413, 0.1967, 0.7921], ["S", "2i", 0.2459, 0.3462, 0.9658], ["Cl", "2i", 0.4114, 0.5049, 0.3266]], "relaxed_in": "r²SCAN+rVV10", "starting_structure": "a measured one from the Crystallography Open Database"}, "values": {"band_gap_eV": 2.7, "gap_type": "direct", "valence_top_at": "zone-boundary point k = (0.5, 0.5, 0)", "conduction_bottom_at": "zone-boundary point k = (0.5, 0.5, 0)", "least_direct_gap_eV": 2.7, "band_gap_with_spin_orbit_eV": 2.7}, "ground_state": {"method": "r²SCAN+rVV10", "program": "dft", "energy_above_hull_meV_per_atom": 357, "band_gap_eV": 1.98, "magnetic_order": "none"}, "notes_on_the_results": {"notes": ["Spin–orbit coupling doesn't change the gap in r²SCAN on this structure, and so is taken not to change HSE06's.", "The remaining notes are on the crystal's structure and ground state.", "Its volume ends 7% smaller and its cell's b ends 9% shorter than in the measured structure from which it began. The calculation leaves out thermal and zero-point expansion."]}, "run_times": {"this_property": ["HSE06 single point with band energies (54 atoms, 20 k-points, bands at 7 k-points): 66 s on 32 vCPUs (Intel Xeon).", "r²SCAN single point, 2 runs (54 atoms): 8 s (20 k-points) and 21 s (80 k-points) on 16 vCPUs (Intel Xeon).", "r²SCAN single point with band energies, 3 runs (54 atoms, 20 k-points): from 23 s (bands at 30 k-points) to 54 s (bands at 107 k-points) on 16 vCPUs (Intel Xeon), summing to 1.7 min.", "r²SCAN+SOC single point with band energies (54 atoms, 20 k-points, with a search for the band edges over many further k-points): 38 s on 16 vCPUs (Intel Xeon).", "Together these used 81 vCPU-minutes.", "Of these, the runs added for a study of the band edges with spin–orbit coupling (methods run: r²SCAN, r²SCAN+SOC) used 46 vCPU-minutes.", "A calculation may also rest on runs that weren't added for it."]}}